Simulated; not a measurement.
{"material": "amorphous LaSmO₃ on GaN", "family": "amorphous insulators on GaN and silicon carbide", "design": {"channel": "GaN", "host": "Sm", "guest": "La", "share": 0.5, "nitrogen": 0}, "what": "one periodic stack of partly crystallised LaSmO₃ and GaN(0001), with two interfaces", "formula": "Ga120La19Sm19H18N120O66", "method": "Quenched from the melt with the learned potential PET-MAD, and partly relaxed in r²SCAN (our DFT code) with the channel's inner planes held. The barriers use this stack's line-up, HSE06 edges for the channel, and dielectric-dependent PBE0 edges for the vibrating glass. The channel is two mirrored halves, whose backs are capped with hydrogen and face each other across a gap.", "check_against_measurements": {"summary": "Barriers for holes were compared with 18 photoemission values from three groups, mostly of simple oxides on GaN. A change of insulator within one group's values was 0.63 eV off, against 1.03 eV for predicting no change, but among the metal oxides alone it was hardly better than predicting no change. Barriers for electrons failed the same check (1.6 eV off, no better than no change), and oxynitrides, the interface's own dipole and the other properties are unchecked.", "properties": {"barrier for holes": {"bar": "missed, with an error in a change of 0.63 eV, where 0.5 was allowed and predicting no change gives 1.03", "least_change_taken_as_resolved": "0.65 eV"}}, "failed": {"barrier for electrons": "an error in a change of 1.63 eV, against a bar of 0.50 and 1.60 for predicting no change"}}, "known_limit": "Against 12 measured cases on GaN and SiC, ten of this method's conduction edges were within about 0.8 eV, as often high as low. MgO's was about 3 eV too low, and that of an oxide of Al and Ti 1.5 eV too high. So a change in the barrier for electrons between insulators was no better than predicting none. Where our DFT code holds a lanthanide's 4f shell in the core, it uses pslibrary's PAW files with an added f projector. That projector was set by agreement with VASP, so a repeat in VASP isn't wholly independent.", "caveats": ["The learned potential treated Sm as Y. DFT has Sm with its 4f shell in the core, so the edges leave out any 4f levels.", "By our own rule, a cell is partly crystallised if its cations' strongest Bragg peak is over half a perfect crystal's. Glassy ones have 0.15 to 0.4 of it, and some lie between.", "The hybrid's gaps of these glasses can miss those of real films by about 2 eV either way. Silica's is 9.9 eV against a measured 8.9 (Afanas'ev and Stesmans, 2000), and MgO's barriers on GaN are 2.3 eV for holes and 0.1 for electrons, against a measured 1.2 and 2.8 (Supardan and colleagues, 2019)."], "against_photoemission": "This very pair wasn't compared. In the check's La₂O₃ on GaN, the barrier for holes is 0.97 eV below one group's measured value. This design may miss by another amount.", "quench_ps": 13.8, "partly_crystallised": true, "strongest_bragg_peak_of_the_cations": 0.636, "barriers_ev": {"electrons": 1.93, "holes": 0.207}, "r2scan_gap_at_one_k_point_ev": 2.071, "largest_force_left_ev_angstrom": 0.239, "structure_from_learned_potential": {"lattice_angstrom": [[9.567, 5.524, 0.0], [-9.567, 5.524, 0.0], [0.0, 0.0, 46.674]], "sites_fractional": [["Ga", 0.0026, 0.5039, 0.6003], ["Ga", 0.1668, 0.828, 0.5911], ["Ga", 0.0009, 0.006, 0.6042], ["Ga", 0.173, 0.3399, 0.6029], ["Ga", 0.3363, 0.6792, 0.6021], ["Ga", 0.327, 0.1568, 0.6028], ["Ga", 0.5015, 0.5094, 0.6009], ["Ga", 0.6689, 0.8442, 0.602], ["Ga", 0.5, 0.9976, 0.5909], ["Ga", 0.6584, 0.3285, 0.6034], ["Ga", 0.838, 0.6681, 0.6037], ["Ga", 0.8364, 0.1705, 0.6014], ["N", 0.168, 0.6646, 0.5841], ["N", 0.3332, 0.9985, 0.5852], ["N", 0.1679, 0.1689, 0.5885], ["N", 0.3342, 0.5091, 0.5879], ["N", 0.5029, 0.8336, 0.585], ["N", 0.4937, 0.3316, 0.5891], ["N", 0.6743, 0.6757, 0.5887], ["N", 0.8376, 0.0048, 0.5875], ["N", 0.6664, 0.168, 0.5872], ["N", 0.8274, 0.4965, 0.5888], ["N", 0.0026, 0.8373, 0.5884], ["N", 0.0034, 0.3364, 0.5878], ["Ga", 0.167, 0.6638, 0.5433], ["Ga", 0.3332, 0.0021, 0.5428], ["Ga", 0.1663, 0.1672, 0.5465], ["Ga", 0.3328, 0.5005, 0.5461], ["Ga", 0.5003, 0.8301, 0.5437], ["Ga", 0.4993, 0.3334, 0.5465], ["Ga", 0.6678, 0.668, 0.5463], ["Ga", 0.834, 0.0005, 0.546], ["Ga", 0.6701, 0.1702, 0.5446], ["Ga", 0.8323, 0.4998, 0.5464], ["Ga", 0.9967, 0.834, 0.5452], ["Ga", 0.0014, 0.3337, 0.5459], ["N", 0.0, 0.5, 0.5318], ["N", 0.1667, 0.8333, 0.5318], ["N", 0.0, 0.0, 0.5318], ["N", 0.1667, 0.3333, 0.5318], ["N", 0.3333, 0.6667, 0.5318], ["N", 0.3333, 0.1667, 0.5318], ["N", 0.5, 0.5, 0.5318], ["N", 0.6667, 0.8333, 0.5318], ["N", 0.5, 0.0, 0.5318], ["N", 0.6667, 0.3333, 0.5318], ["N", 0.8333, 0.6667, 0.5318], ["N", 0.8333, 0.1667, 0.5318], ["Ga", 0.0, 0.5, 0.4898], ["Ga", 0.1667, 0.8333, 0.4898], ["Ga", 0.0, 0.0, 0.4898], ["Ga", 0.1667, 0.3333, 0.4898], ["Ga", 0.3333, 0.6667, 0.4898], ["Ga", 0.3333, 0.1667, 0.4898], ["Ga", 0.5, 0.5, 0.4898], ["Ga", 0.6667, 0.8333, 0.4898], ["Ga", 0.5, 0.0, 0.4898], ["Ga", 0.6667, 0.3333, 0.4898], ["Ga", 0.8333, 0.6667, 0.4898], ["Ga", 0.8333, 0.1667, 0.4898], ["N", 0.1667, 0.6667, 0.4761], ["N", 0.3333, 1.0, 0.4761], ["N", 0.1667, 0.1667, 0.4761], ["N", 0.3333, 0.5, 0.4761], ["N", 0.5, 0.8333, 0.4761], ["N", 0.5, 0.3333, 0.4761], ["N", 0.6667, 0.6667, 0.4761], ["N", 0.8333, 1.0, 0.4761], ["N", 0.6667, 0.1667, 0.4761], ["N", 0.8333, 0.5, 0.4761], ["N", 0.0, 0.8333, 0.4761], ["N", 1.0, 0.3333, 0.4761], ["Ga", 0.1667, 0.6667, 0.4342], ["Ga", 0.3333, 1.0, 0.4342], ["Ga", 0.1667, 0.1667, 0.4342], ["Ga", 0.3333, 0.5, 0.4342], ["Ga", 0.5, 0.8333, 0.4342], ["Ga", 0.5, 0.3333, 0.4342], ["Ga", 0.6667, 0.6667, 0.4342], ["Ga", 0.8333, 1.0, 0.4342], ["Ga", 0.6667, 0.1667, 0.4342], ["Ga", 0.8333, 0.5, 0.4342], ["Ga", 0.0, 0.8333, 0.4342], ["Ga", 1.0, 0.3333, 0.4342], ["N", 0.0, 0.5, 0.4205], ["N", 0.1667, 0.8333, 0.4205], ["N", 0.0, 0.0, 0.4205], ["N", 0.1667, 0.3333, 0.4205], ["N", 0.3333, 0.6667, 0.4205], ["N", 0.3333, 0.1667, 0.4205], ["N", 0.5, 0.5, 0.4205], ["N", 0.6667, 0.8333, 0.4205], ["N", 0.5, 0.0, 0.4205], ["N", 0.6667, 0.3333, 0.4205], ["N", 0.8333, 0.6667, 0.4205], ["N", 0.8333, 0.1667, 0.4205], ["Ga", 0.0, 0.5, 0.3786], ["Ga", 0.1667, 0.8333, 0.3786], ["Ga", 0.0, 0.0, 0.3786], ["Ga", 0.1667, 0.3333, 0.3786], ["Ga", 0.3333, 0.6667, 0.3786], ["Ga", 0.3333, 0.1667, 0.3786], ["Ga", 0.5, 0.5, 0.3786], ["Ga", 0.6667, 0.8333, 0.3786], ["Ga", 0.5, 0.0, 0.3786], ["Ga", 0.6667, 0.3333, 0.3786], ["Ga", 0.8333, 0.6667, 0.3786], ["Ga", 0.8333, 0.1667, 0.3786], ["N", 0.1667, 0.6667, 0.3648], ["N", 0.3333, 1.0, 0.3648], ["N", 0.1667, 0.1667, 0.3648], ["N", 0.3333, 0.5, 0.3648], ["N", 0.5, 0.8333, 0.3648], ["N", 0.5, 0.3333, 0.3648], ["N", 0.6667, 0.6667, 0.3648], ["N", 0.8333, 1.0, 0.3648], ["N", 0.6667, 0.1667, 0.3648], ["N", 0.8333, 0.5, 0.3648], ["N", 0.0, 0.8333, 0.3648], ["N", 1.0, 0.3333, 0.3648], ["H", 0.3333, 1.0, 0.343], ["H", 0.1667, 0.1667, 0.343], ["H", 0.3333, 0.5, 0.343], ["H", 0.5, 0.8333, 0.343], ["H", 0.6667, 0.6667, 0.343], ["H", 0.6667, 0.1667, 0.343], ["H", 0.8333, 0.5, 0.343], ["H", 0.0, 0.8333, 0.343], ["H", 1.0, 0.3333, 0.343], ["Ga", 0.0019, 0.4994, 0.0001], ["Ga", 0.1692, 0.8268, 0.9979], ["Ga", 0.0094, 0.9957, 1.0], ["Ga", 0.1567, 0.3259, 0.9994], ["Ga", 0.3313, 0.656, 0.999], ["Ga", 0.3343, 0.1683, 0.009], ["Ga", 0.4972, 0.4945, 0.998], ["Ga", 0.6679, 0.8295, 0.9981], ["Ga", 0.5031, 0.9985, 0.0081], ["Ga", 0.6696, 0.3303, 0.9978], ["Ga", 0.8361, 0.6634, 0.998], ["Ga", 0.8315, 0.1588, 0.0012], ["N", 0.1706, 0.6648, 0.0137], ["N", 0.3334, 0.9981, 0.0136], ["N", 0.1671, 0.1661, 0.0153], ["N", 0.3299, 0.4901, 0.0134], ["N", 0.4997, 0.829, 0.013], ["N", 0.5047, 0.3322, 0.0135], ["N", 0.6657, 0.6616, 0.0123], ["N", 0.8379, 0.9931, 0.0132], ["N", 0.6669, 0.1657, 0.0151], ["N", 0.8319, 0.4965, 0.0132], ["N", 0.0045, 0.8273, 0.0133], ["N", 0.9946, 0.3294, 0.0145], ["Ga", 0.1671, 0.6661, 0.0553], ["Ga", 0.3313, 0.9975, 0.0574], ["Ga", 0.1641, 0.167, 0.0571], ["Ga", 0.3329, 0.4982, 0.0551], ["Ga", 0.5002, 0.8299, 0.0561], ["Ga", 0.5038, 0.3366, 0.0562], ["Ga", 0.6672, 0.666, 0.0546], ["Ga", 0.8338, 0.9985, 0.0552], ["Ga", 0.6691, 0.1693, 0.0568], ["Ga", 0.8337, 0.5004, 0.055], ["Ga", 0.9999, 0.8318, 0.0551], ["Ga", 0.9997, 0.3336, 0.0558], ["N", 0.0, 0.5, 0.0694], ["N", 0.1667, 0.8333, 0.0694], ["N", 0.0, 0.0, 0.0694], ["N", 0.1667, 0.3333, 0.0694], ["N", 0.3333, 0.6667, 0.0694], ["N", 0.3333, 0.1667, 0.0694], ["N", 0.5, 0.5, 0.0694], ["N", 0.6667, 0.8333, 0.0694], ["N", 0.5, 0.0, 0.0694], ["N", 0.6667, 0.3333, 0.0694], ["N", 0.8333, 0.6667, 0.0694], ["N", 0.8333, 0.1667, 0.0694], ["Ga", 0.0, 0.5, 0.1113], ["Ga", 0.1667, 0.8333, 0.1113], ["Ga", 0.0, 0.0, 0.1113], ["Ga", 0.1667, 0.3333, 0.1113], ["Ga", 0.3333, 0.6667, 0.1113], ["Ga", 0.3333, 0.1667, 0.1113], ["Ga", 0.5, 0.5, 0.1113], ["Ga", 0.6667, 0.8333, 0.1113], ["Ga", 0.5, 0.0, 0.1113], ["Ga", 0.6667, 0.3333, 0.1113], ["Ga", 0.8333, 0.6667, 0.1113], ["Ga", 0.8333, 0.1667, 0.1113], ["N", 0.1667, 0.6667, 0.125], ["N", 0.3333, 1.0, 0.125], ["N", 0.1667, 0.1667, 0.125], ["N", 0.3333, 0.5, 0.125], ["N", 0.5, 0.8333, 0.125], ["N", 0.5, 0.3333, 0.125], ["N", 0.6667, 0.6667, 0.125], ["N", 0.8333, 1.0, 0.125], ["N", 0.6667, 0.1667, 0.125], ["N", 0.8333, 0.5, 0.125], ["N", 0.0, 0.8333, 0.125], ["N", 1.0, 0.3333, 0.125], ["Ga", 0.1667, 0.6667, 0.1669], ["Ga", 0.3333, 1.0, 0.1669], ["Ga", 0.1667, 0.1667, 0.1669], ["Ga", 0.3333, 0.5, 0.1669], ["Ga", 0.5, 0.8333, 0.1669], ["Ga", 0.5, 0.3333, 0.1669], ["Ga", 0.6667, 0.6667, 0.1669], ["Ga", 0.8333, 1.0, 0.1669], ["Ga", 0.6667, 0.1667, 0.1669], ["Ga", 0.8333, 0.5, 0.1669], ["Ga", 0.0, 0.8333, 0.1669], ["Ga", 1.0, 0.3333, 0.1669], ["N", 0.0, 0.5, 0.1806], ["N", 0.1667, 0.8333, 0.1806], ["N", 0.0, 0.0, 0.1806], ["N", 0.1667, 0.3333, 0.1806], ["N", 0.3333, 0.6667, 0.1806], ["N", 0.3333, 0.1667, 0.1806], ["N", 0.5, 0.5, 0.1806], ["N", 0.6667, 0.8333, 0.1806], ["N", 0.5, 0.0, 0.1806], ["N", 0.6667, 0.3333, 0.1806], ["N", 0.8333, 0.6667, 0.1806], ["N", 0.8333, 0.1667, 0.1806], ["Ga", 0.0, 0.5, 0.2226], ["Ga", 0.1667, 0.8333, 0.2226], ["Ga", 0.0, 0.0, 0.2226], ["Ga", 0.1667, 0.3333, 0.2226], ["Ga", 0.3333, 0.6667, 0.2226], ["Ga", 0.3333, 0.1667, 0.2226], ["Ga", 0.5, 0.5, 0.2226], ["Ga", 0.6667, 0.8333, 0.2226], ["Ga", 0.5, 0.0, 0.2226], ["Ga", 0.6667, 0.3333, 0.2226], ["Ga", 0.8333, 0.6667, 0.2226], ["Ga", 0.8333, 0.1667, 0.2226], ["N", 0.1667, 0.6667, 0.2363], ["N", 0.3333, 1.0, 0.2363], ["N", 0.1667, 0.1667, 0.2363], ["N", 0.3333, 0.5, 0.2363], ["N", 0.5, 0.8333, 0.2363], ["N", 0.5, 0.3333, 0.2363], ["N", 0.6667, 0.6667, 0.2363], ["N", 0.8333, 1.0, 0.2363], ["N", 0.6667, 0.1667, 0.2363], ["N", 0.8333, 0.5, 0.2363], ["N", 0.0, 0.8333, 0.2363], ["N", 1.0, 0.3333, 0.2363], ["H", 0.3333, 1.0, 0.2581], ["H", 0.1667, 0.1667, 0.2581], ["H", 0.3333, 0.5, 0.2581], ["H", 0.5, 0.8333, 0.2581], ["H", 0.6667, 0.6667, 0.2581], ["H", 0.6667, 0.1667, 0.2581], ["H", 0.8333, 0.5, 0.2581], ["H", 0.0, 0.8333, 0.2581], ["H", 1.0, 0.3333, 0.2581], ["Sm", 0.2046, 0.5587, 0.6655], ["O", 0.5074, 0.5307, 0.6395], ["Sm", 0.6262, 0.0762, 0.7414], ["O", 0.2104, 0.8409, 0.9591], ["O", 0.2228, 0.38, 0.7819], ["La", 0.0463, 0.4428, 0.7944], ["La", 0.1059, 0.9128, 0.8599], ["O", 0.6703, 0.31, 0.959], ["O", 0.2418, 0.8562, 0.7493], ["O", 0.5343, 0.0506, 0.8139], ["La", 0.6952, 0.7228, 0.6664], ["Sm", 0.0267, 0.688, 0.7364], ["O", 0.6463, 0.4955, 0.6882], ["O", 0.7951, 0.1315, 0.9632], ["La", 0.5244, 0.0154, 0.8644], ["La", 0.1227, 0.8721, 0.6613], ["O", 0.0373, 0.6506, 0.7838], ["O", 0.9822, 0.1931, 0.813], ["O", 0.1478, 0.706, 0.6923], ["O", 0.0034, 0.3888, 0.6809], ["O", 0.8067, 0.9908, 0.7579], ["Sm", 0.3686, 0.3547, 0.8657], ["La", 0.5631, 0.3106, 0.9159], ["La", 0.4356, 0.3301, 0.6642], ["O", 0.8964, 0.1947, 0.9073], ["O", 0.3148, 0.0985, 0.6404], ["La", 0.8739, 0.7096, 0.801], ["O", 0.009, 0.4538, 0.8473], ["O", 0.8561, 0.4822, 0.7202], ["O", 0.5171, 0.1914, 0.7574], ["Sm", 0.2618, 0.6248, 0.863], ["O", 0.7763, 0.8713, 0.7034], ["Sm", 0.4237, 0.5425, 0.8016], ["La", 0.2751, 0.8364, 0.7986], ["O", 0.2804, 0.8526, 0.8504], ["O", 0.1134, 0.9457, 0.7041], ["O", 0.7699, 0.823, 0.9047], ["O", 0.0618, 0.0136, 0.9623], ["O", 0.826, 0.1794, 0.6402], ["Sm", 0.9968, 0.1919, 0.6665], ["O", 0.8675, 0.6867, 0.6432], ["O", 0.8483, 0.6717, 0.9585], ["O", 0.838, 0.4676, 0.9071], ["Sm", 0.17, 0.1698, 0.8025], ["O", 0.0034, 0.0065, 0.6435], ["O", 0.4368, 0.0487, 0.9146], ["Sm", 0.2302, 0.0299, 0.9339], ["Sm", 0.9758, 0.9995, 0.7313], ["O", 0.2763, 0.6319, 0.8117], ["La", 0.6223, 0.4187, 0.7347], ["O", 0.7276, 0.9966, 0.8516], ["O", 0.4921, 0.4716, 0.9588], ["O", 0.813, 0.2461, 0.7665], ["Sm", 0.5658, 0.2655, 0.8092], ["Sm", 0.2712, 0.3899, 0.7353], ["Sm", 0.866, 0.3229, 0.9388], ["La", 0.398, 0.8197, 0.93], ["O", 0.4019, 0.3207, 0.8167], ["Sm", 0.0203, 0.6686, 0.9297], ["O", 0.3456, 0.6397, 0.9606], ["O", 0.4522, 0.9823, 0.7047], ["O", 0.7414, 0.1674, 0.7014], ["O", 0.1344, 0.5173, 0.743], ["O", 0.3899, 0.2857, 0.7125], ["O", 0.1631, 0.1554, 0.8529], ["Sm", 0.6693, 0.6524, 0.9355], ["Sm", 0.3115, 0.0685, 0.7316], ["O", 0.1842, 0.3488, 0.6427], ["O", 0.0578, 0.2156, 0.7132], ["O", 0.1757, 0.1174, 0.7568], ["O", 0.2158, 0.4128, 0.8824], ["La", 0.6521, 0.7592, 0.7468], ["O", 0.6594, 0.7414, 0.8021], ["O", 0.0797, 0.8743, 0.9085], ["O", 0.114, 0.2964, 0.9614], ["O", 0.3548, 0.5816, 0.7022], ["O", 0.196, 0.6607, 0.9071], ["O", 0.664, 0.8247, 0.9589], ["O", 0.7562, 0.4594, 0.8115], ["La", 0.2811, 0.4334, 0.932], ["O", 0.4937, 0.5137, 0.7559], ["O", 0.3325, 0.7444, 0.6377], ["O", 0.4719, 0.7905, 0.884], ["La", 0.878, 0.0116, 0.9354], ["O", 0.1059, 0.9292, 0.8096], ["Sm", 0.3331, 0.7549, 0.7224], ["La", 0.652, 0.7505, 0.8631], ["La", 0.7517, 0.0363, 0.8025], ["O", 0.4335, 0.5631, 0.8476], ["O", 0.5042, 0.8506, 0.7544], ["La", 0.6041, 0.0496, 0.6636], ["O", 0.3227, 0.2408, 0.9124], ["O", 0.5581, 0.5109, 0.897], ["O", 0.8853, 0.7008, 0.8519], ["O", 0.6505, 0.8773, 0.6399], ["O", 0.0091, 0.5101, 0.9611], ["O", 0.0333, 0.5584, 0.6371], ["O", 0.8744, 0.7536, 0.7495], ["La", 0.9972, 0.2347, 0.8634], ["La", 0.8424, 0.4615, 0.6681], ["O", 0.6026, 0.2754, 0.8611], ["Sm", 0.827, 0.4778, 0.8586], ["Sm", 0.9403, 0.3349, 0.726], ["O", 0.6316, 0.2932, 0.6426]]}, "structure_after_r2scan": {"lattice_angstrom": [[9.567, 5.524, 0.0], [-9.567, 5.524, 0.0], [0.0, 0.0, 46.674]], "sites_fractional": [["Ga", 0.9988, 0.5022, 0.5991], ["Ga", 0.182, 0.8263, 0.5973], ["Ga", 0.9996, 0.0021, 0.6034], ["Ga", 0.1696, 0.3386, 0.6019], ["Ga", 0.3323, 0.6835, 0.5975], ["Ga", 0.3243, 0.1582, 0.6024], ["Ga", 0.5014, 0.5158, 0.6008], ["Ga", 0.6658, 0.845, 0.6014], ["Ga", 0.4852, 0.9854, 0.5961], ["Ga", 0.6533, 0.3255, 0.6028], ["Ga", 0.8411, 0.6697, 0.6033], ["Ga", 0.8297, 0.168, 0.6014], ["N", 0.161, 0.659, 0.5823], ["N", 0.3319, 0.004, 0.5844], ["N", 0.1647, 0.1689, 0.5881], ["N", 0.3314, 0.5103, 0.5875], ["N", 0.5031, 0.8333, 0.5836], ["N", 0.4912, 0.3362, 0.5892], ["N", 0.6763, 0.6783, 0.5885], ["N", 0.8363, 0.0046, 0.5874], ["N", 0.6563, 0.16, 0.5881], ["N", 0.8234, 0.4942, 0.5884], ["N", 0.011, 0.8362, 0.5894], ["N", 0.9989, 0.3336, 0.5876], ["Ga", 0.1657, 0.6655, 0.5426], ["Ga", 0.3329, 0.0012, 0.5437], ["Ga", 0.1661, 0.1668, 0.5463], ["Ga", 0.3325, 0.5008, 0.5457], ["Ga", 0.5012, 0.8329, 0.5432], ["Ga", 0.4984, 0.3334, 0.5467], ["Ga", 0.6688, 0.6689, 0.5465], ["Ga", 0.8341, 0.0006, 0.546], ["Ga", 0.6662, 0.1668, 0.5457], ["Ga", 0.8314, 0.4995, 0.5463], ["Ga", 0.0012, 0.8341, 0.5466], ["Ga", 0.0005, 0.3334, 0.546], ["N", 0.0, 0.5, 0.5318], ["N", 0.1667, 0.8333, 0.5318], ["N", 0.0, 0.0, 0.5318], ["N", 0.1667, 0.3333, 0.5318], ["N", 0.3333, 0.6667, 0.5318], ["N", 0.3333, 0.1667, 0.5318], ["N", 0.5, 0.5, 0.5318], ["N", 0.6667, 0.8333, 0.5318], ["N", 0.5, 0.0, 0.5318], ["N", 0.6667, 0.3333, 0.5318], ["N", 0.8333, 0.6667, 0.5318], ["N", 0.8333, 0.1667, 0.5318], ["Ga", 0.0, 0.5, 0.4898], ["Ga", 0.1667, 0.8333, 0.4898], ["Ga", 0.0, 0.0, 0.4898], ["Ga", 0.1667, 0.3333, 0.4898], ["Ga", 0.3333, 0.6667, 0.4898], ["Ga", 0.3333, 0.1667, 0.4898], ["Ga", 0.5, 0.5, 0.4898], ["Ga", 0.6667, 0.8333, 0.4898], ["Ga", 0.5, 0.0, 0.4898], ["Ga", 0.6667, 0.3333, 0.4898], ["Ga", 0.8333, 0.6667, 0.4898], ["Ga", 0.8333, 0.1667, 0.4898], ["N", 0.1667, 0.6667, 0.4761], ["N", 0.3333, 1.0, 0.4761], ["N", 0.1667, 0.1667, 0.4761], ["N", 0.3333, 0.5, 0.4761], ["N", 0.5, 0.8333, 0.4761], ["N", 0.5, 0.3333, 0.4761], ["N", 0.6667, 0.6667, 0.4761], ["N", 0.8333, 1.0, 0.4761], ["N", 0.6667, 0.1667, 0.4761], ["N", 0.8333, 0.5, 0.4761], ["N", 0.0, 0.8333, 0.4761], ["N", 1.0, 0.3333, 0.4761], ["Ga", 0.1667, 0.6667, 0.4342], ["Ga", 0.3333, 1.0, 0.4342], ["Ga", 0.1667, 0.1667, 0.4342], ["Ga", 0.3333, 0.5, 0.4342], ["Ga", 0.5, 0.8333, 0.4342], ["Ga", 0.5, 0.3333, 0.4342], ["Ga", 0.6667, 0.6667, 0.4342], ["Ga", 0.8333, 1.0, 0.4342], ["Ga", 0.6667, 0.1667, 0.4342], ["Ga", 0.8333, 0.5, 0.4342], ["Ga", 0.0, 0.8333, 0.4342], ["Ga", 1.0, 0.3333, 0.4342], ["N", 0.0, 0.5, 0.4205], ["N", 0.1667, 0.8333, 0.4205], ["N", 0.0, 0.0, 0.4205], ["N", 0.1667, 0.3333, 0.4205], ["N", 0.3333, 0.6667, 0.4205], ["N", 0.3333, 0.1667, 0.4205], ["N", 0.5, 0.5, 0.4205], ["N", 0.6667, 0.8333, 0.4205], ["N", 0.5, 0.0, 0.4205], ["N", 0.6667, 0.3333, 0.4205], ["N", 0.8333, 0.6667, 0.4205], ["N", 0.8333, 0.1667, 0.4205], ["Ga", 0.0, 0.5, 0.3786], ["Ga", 0.1667, 0.8333, 0.3786], ["Ga", 0.0, 0.0, 0.3786], ["Ga", 0.1667, 0.3333, 0.3786], ["Ga", 0.3333, 0.6667, 0.3786], ["Ga", 0.3333, 0.1667, 0.3786], ["Ga", 0.5, 0.5, 0.3786], ["Ga", 0.6667, 0.8333, 0.3786], ["Ga", 0.5, 0.0, 0.3786], ["Ga", 0.6667, 0.3333, 0.3786], ["Ga", 0.8333, 0.6667, 0.3786], ["Ga", 0.8333, 0.1667, 0.3786], ["N", 0.1667, 0.6667, 0.3648], ["N", 0.3333, 1.0, 0.3648], ["N", 0.1667, 0.1667, 0.3648], ["N", 0.3333, 0.5, 0.3648], ["N", 0.5, 0.8333, 0.3648], ["N", 0.5, 0.3333, 0.3648], ["N", 0.6667, 0.6667, 0.3648], ["N", 0.8333, 1.0, 0.3648], ["N", 0.6667, 0.1667, 0.3648], ["N", 0.8333, 0.5, 0.3648], ["N", 0.0, 0.8333, 0.3648], ["N", 1.0, 0.3333, 0.3648], ["H", 0.3333, 1.0, 0.343], ["H", 0.1667, 0.1667, 0.343], ["H", 0.3333, 0.5, 0.343], ["H", 0.5, 0.8333, 0.343], ["H", 0.6667, 0.6667, 0.343], ["H", 0.6667, 0.1667, 0.343], ["H", 0.8333, 0.5, 0.343], ["H", 0.0, 0.8333, 0.343], ["H", 1.0, 0.3333, 0.343], ["Ga", 0.0034, 0.5016, 0.0007], ["Ga", 0.1705, 0.8296, 0.9985], ["Ga", 0.0077, 0.9962, 0.0009], ["Ga", 0.1578, 0.3275, 0.9992], ["Ga", 0.3325, 0.6589, 0.9989], ["Ga", 0.3348, 0.1705, 0.009], ["Ga", 0.4963, 0.4958, 0.9977], ["Ga", 0.6683, 0.8326, 0.9983], ["Ga", 0.5049, 0.0019, 0.0078], ["Ga", 0.6686, 0.3326, 0.9989], ["Ga", 0.8371, 0.6657, 0.9992], ["Ga", 0.8316, 0.161, 0.0016], ["N", 0.1721, 0.6674, 0.0141], ["N", 0.335, 0.001, 0.0142], ["N", 0.1675, 0.1677, 0.0155], ["N", 0.3302, 0.4923, 0.0135], ["N", 0.5005, 0.8319, 0.0135], ["N", 0.5042, 0.3349, 0.0141], ["N", 0.6654, 0.6635, 0.0125], ["N", 0.8375, 0.9952, 0.0138], ["N", 0.6678, 0.1683, 0.0157], ["N", 0.8331, 0.4982, 0.0138], ["N", 0.006, 0.8293, 0.0142], ["N", 0.9959, 0.331, 0.0147], ["Ga", 0.1674, 0.6664, 0.0553], ["Ga", 0.3316, 0.9979, 0.0571], ["Ga", 0.1642, 0.1674, 0.0569], ["Ga", 0.3328, 0.4984, 0.0549], ["Ga", 0.5001, 0.8304, 0.0559], ["Ga", 0.5036, 0.337, 0.0562], ["Ga", 0.6668, 0.6661, 0.0544], ["Ga", 0.8335, 0.9987, 0.0553], ["Ga", 0.6689, 0.1693, 0.0569], ["Ga", 0.8338, 0.5005, 0.0551], ["Ga", 0.0002, 0.832, 0.0553], ["Ga", 0.9998, 0.3337, 0.0557], ["N", 0.0, 0.5, 0.0694], ["N", 0.1667, 0.8333, 0.0694], ["N", 0.0, 0.0, 0.0694], ["N", 0.1667, 0.3333, 0.0694], ["N", 0.3333, 0.6667, 0.0694], ["N", 0.3333, 0.1667, 0.0694], ["N", 0.5, 0.5, 0.0694], ["N", 0.6667, 0.8333, 0.0694], ["N", 0.5, 0.0, 0.0694], ["N", 0.6667, 0.3333, 0.0694], ["N", 0.8333, 0.6667, 0.0694], ["N", 0.8333, 0.1667, 0.0694], ["Ga", 0.0, 0.5, 0.1113], ["Ga", 0.1667, 0.8333, 0.1113], ["Ga", 0.0, 0.0, 0.1113], ["Ga", 0.1667, 0.3333, 0.1113], ["Ga", 0.3333, 0.6667, 0.1113], ["Ga", 0.3333, 0.1667, 0.1113], ["Ga", 0.5, 0.5, 0.1113], ["Ga", 0.6667, 0.8333, 0.1113], ["Ga", 0.5, 0.0, 0.1113], ["Ga", 0.6667, 0.3333, 0.1113], ["Ga", 0.8333, 0.6667, 0.1113], ["Ga", 0.8333, 0.1667, 0.1113], ["N", 0.1667, 0.6667, 0.125], ["N", 0.3333, 1.0, 0.125], ["N", 0.1667, 0.1667, 0.125], ["N", 0.3333, 0.5, 0.125], ["N", 0.5, 0.8333, 0.125], ["N", 0.5, 0.3333, 0.125], ["N", 0.6667, 0.6667, 0.125], ["N", 0.8333, 1.0, 0.125], ["N", 0.6667, 0.1667, 0.125], ["N", 0.8333, 0.5, 0.125], ["N", 0.0, 0.8333, 0.125], ["N", 1.0, 0.3333, 0.125], ["Ga", 0.1667, 0.6667, 0.1669], ["Ga", 0.3333, 1.0, 0.1669], ["Ga", 0.1667, 0.1667, 0.1669], ["Ga", 0.3333, 0.5, 0.1669], ["Ga", 0.5, 0.8333, 0.1669], ["Ga", 0.5, 0.3333, 0.1669], ["Ga", 0.6667, 0.6667, 0.1669], ["Ga", 0.8333, 1.0, 0.1669], ["Ga", 0.6667, 0.1667, 0.1669], ["Ga", 0.8333, 0.5, 0.1669], ["Ga", 0.0, 0.8333, 0.1669], ["Ga", 1.0, 0.3333, 0.1669], ["N", 0.0, 0.5, 0.1806], ["N", 0.1667, 0.8333, 0.1806], ["N", 0.0, 0.0, 0.1806], ["N", 0.1667, 0.3333, 0.1806], ["N", 0.3333, 0.6667, 0.1806], ["N", 0.3333, 0.1667, 0.1806], ["N", 0.5, 0.5, 0.1806], ["N", 0.6667, 0.8333, 0.1806], ["N", 0.5, 0.0, 0.1806], ["N", 0.6667, 0.3333, 0.1806], ["N", 0.8333, 0.6667, 0.1806], ["N", 0.8333, 0.1667, 0.1806], ["Ga", 0.0, 0.5, 0.2226], ["Ga", 0.1667, 0.8333, 0.2226], ["Ga", 0.0, 0.0, 0.2226], ["Ga", 0.1667, 0.3333, 0.2226], ["Ga", 0.3333, 0.6667, 0.2226], ["Ga", 0.3333, 0.1667, 0.2226], ["Ga", 0.5, 0.5, 0.2226], ["Ga", 0.6667, 0.8333, 0.2226], ["Ga", 0.5, 0.0, 0.2226], ["Ga", 0.6667, 0.3333, 0.2226], ["Ga", 0.8333, 0.6667, 0.2226], ["Ga", 0.8333, 0.1667, 0.2226], ["N", 0.1667, 0.6667, 0.2363], ["N", 0.3333, 1.0, 0.2363], ["N", 0.1667, 0.1667, 0.2363], ["N", 0.3333, 0.5, 0.2363], ["N", 0.5, 0.8333, 0.2363], ["N", 0.5, 0.3333, 0.2363], ["N", 0.6667, 0.6667, 0.2363], ["N", 0.8333, 1.0, 0.2363], ["N", 0.6667, 0.1667, 0.2363], ["N", 0.8333, 0.5, 0.2363], ["N", 0.0, 0.8333, 0.2363], ["N", 1.0, 0.3333, 0.2363], ["H", 0.3333, 1.0, 0.2581], ["H", 0.1667, 0.1667, 0.2581], ["H", 0.3333, 0.5, 0.2581], ["H", 0.5, 0.8333, 0.2581], ["H", 0.6667, 0.6667, 0.2581], ["H", 0.6667, 0.1667, 0.2581], ["H", 0.8333, 0.5, 0.2581], ["H", 0.0, 0.8333, 0.2581], ["H", 1.0, 0.3333, 0.2581], ["Sm", 0.2072, 0.5656, 0.6634], ["O", 0.4983, 0.5519, 0.6387], ["Sm", 0.6207, 0.0871, 0.7417], ["O", 0.2185, 0.8503, 0.9604], ["O", 0.2103, 0.3989, 0.7807], ["La", 0.0326, 0.4608, 0.7952], ["La", 0.0938, 0.9274, 0.8594], ["O", 0.6589, 0.3088, 0.9606], ["O", 0.2394, 0.8733, 0.7498], ["O", 0.5254, 0.0612, 0.8134], ["La", 0.6982, 0.7376, 0.665], ["Sm", 0.0208, 0.7073, 0.7352], ["O", 0.6449, 0.5123, 0.6859], ["O", 0.7883, 0.132, 0.9642], ["La", 0.5149, 0.0329, 0.8643], ["La", 0.1176, 0.8752, 0.6604], ["O", 0.0281, 0.6685, 0.7843], ["O", 0.9676, 0.206, 0.8127], ["O", 0.1539, 0.7182, 0.6887], ["O", 0.0114, 0.4039, 0.6799], ["O", 0.7907, 0.0139, 0.7559], ["Sm", 0.372, 0.3659, 0.8647], ["La", 0.5574, 0.3224, 0.9172], ["La", 0.4354, 0.3469, 0.6621], ["O", 0.9041, 0.2043, 0.9082], ["O", 0.3084, 0.1092, 0.6408], ["La", 0.8638, 0.7267, 0.8005], ["O", 0.9946, 0.4659, 0.8481], ["O", 0.8541, 0.4989, 0.7172], ["O", 0.5076, 0.2068, 0.7561], ["Sm", 0.2601, 0.6397, 0.8633], ["O", 0.755, 0.8893, 0.7016], ["Sm", 0.4181, 0.566, 0.8007], ["La", 0.2687, 0.8525, 0.7987], ["O", 0.2734, 0.8721, 0.8512], ["O", 0.0886, 0.9305, 0.7047], ["O", 0.7753, 0.8396, 0.9049], ["O", 0.0552, 0.0107, 0.9636], ["O", 0.8211, 0.1887, 0.6399], ["Sm", 0.9928, 0.1922, 0.6654], ["O", 0.8643, 0.6872, 0.6428], ["O", 0.8536, 0.6772, 0.9605], ["O", 0.8249, 0.48, 0.909], ["Sm", 0.1588, 0.184, 0.8018], ["O", 0.9877, 0.9979, 0.6427], ["O", 0.4441, 0.0631, 0.9155], ["Sm", 0.2351, 0.0445, 0.935], ["Sm", 0.9623, 0.0079, 0.7312], ["O", 0.2648, 0.6469, 0.8121], ["La", 0.6247, 0.4338, 0.7322], ["O", 0.7239, 0.0193, 0.8525], ["O", 0.4881, 0.4702, 0.9589], ["O", 0.7983, 0.2738, 0.7679], ["Sm", 0.5585, 0.279, 0.805], ["Sm", 0.269, 0.3922, 0.7344], ["Sm", 0.8599, 0.3285, 0.9391], ["La", 0.4104, 0.8345, 0.9309], ["O", 0.3919, 0.3363, 0.8152], ["Sm", 0.0251, 0.6795, 0.9299], ["O", 0.3542, 0.6479, 0.961], ["O", 0.448, 0.9882, 0.7038], ["O", 0.7308, 0.2002, 0.7002], ["O", 0.1259, 0.5478, 0.7425], ["O", 0.3905, 0.3, 0.7096], ["O", 0.1512, 0.1638, 0.8532], ["Sm", 0.6744, 0.6601, 0.9353], ["Sm", 0.3068, 0.0789, 0.7286], ["O", 0.1858, 0.3507, 0.6415], ["O", 0.0504, 0.2248, 0.7124], ["O", 0.1747, 0.1415, 0.7543], ["O", 0.2108, 0.4229, 0.8821], ["La", 0.6396, 0.7709, 0.7456], ["O", 0.6618, 0.7754, 0.8026], ["O", 0.0829, 0.8887, 0.9085], ["O", 0.116, 0.2976, 0.9615], ["O", 0.3546, 0.5873, 0.7013], ["O", 0.2059, 0.667, 0.9102], ["O", 0.6653, 0.8339, 0.9594], ["O", 0.7457, 0.4818, 0.8116], ["La", 0.2747, 0.4438, 0.9309], ["O", 0.4978, 0.5263, 0.7554], ["O", 0.3222, 0.8202, 0.6256], ["O", 0.4746, 0.8128, 0.8847], ["La", 0.8826, 0.0226, 0.9359], ["O", 0.0937, 0.9419, 0.8091], ["Sm", 0.3238, 0.755, 0.7234], ["La", 0.654, 0.772, 0.8631], ["La", 0.7346, 0.0389, 0.8031], ["O", 0.4355, 0.5843, 0.8477], ["O", 0.4914, 0.8546, 0.7582], ["La", 0.597, 0.0631, 0.6638], ["O", 0.3204, 0.2551, 0.9128], ["O", 0.5586, 0.525, 0.8965], ["O", 0.8678, 0.7227, 0.8521], ["O", 0.6323, 0.8791, 0.6385], ["O", 0.0148, 0.5152, 0.9621], ["O", 0.0379, 0.5702, 0.6352], ["O", 0.8524, 0.7608, 0.7493], ["La", 0.9884, 0.248, 0.8627], ["La", 0.8396, 0.4659, 0.6666], ["O", 0.5812, 0.2887, 0.8622], ["Sm", 0.8086, 0.4944, 0.8591], ["Sm", 0.9376, 0.3493, 0.7266], ["O", 0.6253, 0.2986, 0.6421]]}, "definitions": "The barrier for holes is the channel's valence edge less the insulator's, and that for electrons is the insulator's conduction edge less the channel's. By our own rule, the glass's valence edge passes over one filled level for every 20 anions, which in oxides usually puts it 0.2 to 0.7 eV under the highest, and with nitrogen can put it further. Its conduction edge passes over up to as many empty levels that are spread over fewer than ten atoms.", "run_times": ["r²SCAN and HSE06 on the channel's crystal in our DFT code (4 atoms): 11 s on 16 vCPUs (Intel Xeon).", "melt, quench and vibrations of the glass with PET-MAD, 6 runs (95 atoms): 1,414 to 2,015 s each on 4 vCPUs (AMD EPYC).", "r²SCAN relaxation of the glass in our DFT code, 6 runs (95 atoms): 332 to 1,106 s each on 16 vCPUs (Intel Xeon).", "levels of the glass in our DFT code, once with HSE06 and twice with dielectric-dependent PBE0, 6 runs (95 atoms): 405 to 576 s each on 16 vCPUs (Intel Xeon).", "melt and quench of the insulator on the channel with PET-MAD, 10 runs (272 atoms): 841 to 1,545 s each on 16 vCPUs (AMD EPYC, Intel Xeon).", "r²SCAN relaxation of the stack in our DFT code, 10 runs (362 atoms): 567 to 1,617 s each on 16 vCPUs (Intel Xeon)."]}